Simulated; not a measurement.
{"material": "amorphous SiO₂/largely crystalline HfO₂ with an oxide layer of 75% Dy and 25% Y", "family": "dipole layers between amorphous silica and largely crystalline hafnia", "design": {"dopant": "Y", "codopant": "Dy", "share": 75}, "added_cations_1e14_per_cm2": {"Dy": 5.44, "Y": 1.81}, "method": "Learned potentials made this structure. NEP89 quenched the two films, and PET-MAD relaxed them, and then, with every mass set to 25 u, melted the middle of the stack at 5000 K, held it at 3200 K for 4.5 ps, cooled it to 1400 K in 9 ps and then to 100 K, and relaxed it. r²SCAN in our DFT code at 500 eV (PAW, Γ point, dipole correction) then relaxed it for up to 12 steps, towards 0.12 eV/Å. Atoms tagged 0 stayed where the potentials put them, and those tagged 2 moved as one body. The undoped stacks' and crystalline oxides' values were calculated beforehand in our DFT code, with the same PAW files. A threshold shift is the vacuum step of a blank, which is the same stack with a layer of HfO₂, less this stack's. The learned potential is poor for open 4f shells, so it melted Y in place of Dy, and only the DFT relaxation tells the two apart. There Dy is trivalent, with its 4f electrons held in the core, so their levels are left out of the gap.", "check_against_measurements": "This method missed its check: for six elements, differences between mean shifts were 0.32 V off, where 0.25 was allowed and predicting no change gives 0.44. That supports a large change's direction, and not its size. The other quantities are unchecked. Measured with Dy alone, in other stacks: about −0.25 V from a 1 nm cap, of which an unknown share reached the interface (Van Elshocht et al., Journal of Vacuum Science and Technology B 27, 209, 2009). Measured with Y alone, in other stacks: −0.14 V for 0.1 nm of its oxide, and −0.22 V for 0.7 nm (Zheng et al., IEEE Transactions on Electron Devices, 2022).", "limits": "There is no silicon channel, gate metal or fixed charge, and the layer was put at the interface by hand. The potentials have no explicit long-range electrostatics. PET-MAD's energies favour large dipoles more than r²SCAN's do, so it probably exaggerates differences between layers. The slab's free faces can set its gap. The melt's height is fixed by an assumed volume for each oxide, which the added thickness mostly repeats.", "note": "This is one small glass. Its step scatters from glass to glass by 0.6 to 1.2 V, depending on the layer, so only the mean of many is a prediction. A state's shares are as our DFT code divides it among the atoms, and another division would give other shares.", "caution": "Some of these results are doubtful; see the notes after them.", "zero_of_the_shifts": "The blank only adds HfO₂ to HfO₂, which should shift nothing, yet its vacuum step lies 0.26 ± 0.05 V from that of the stack with no layer, for an unknown cause. So the zero of these shifts is unsure by about that much, and those from the blank were mostly more negative than the measured ones.", "threshold_shift_of_all_cells_V": {"mean": -0.321, "standard_error": 0.068, "cells": 128, "mean_from_the_stack_with_no_layer": -0.056}, "r2SCAN": {"vacuum_step_hafnia_less_silica_eV": -0.689, "slab_gap_eV": 4.467, "highest_filled_state_shares": {"O": 0.95, "Si": 0.0, "Hf": 0.04, "Dy": 0.01, "Y": 0.0}, "lowest_empty_state_shares": {"O": 0.44, "Si": 0.01, "Hf": 0.48, "Dy": 0.06, "Y": 0.01}, "threshold_shift_V": -0.588, "largest_force_left_eV_per_angstrom": 0.093, "dopants": {"Dy": {"effective_coordination_number": 5.17, "oxygen_bond_angstrom": 2.259, "share_of_its_oxygens_on_Si": 0.42, "share_of_its_oxygens_on_Hf": 0.62}, "Y": {"effective_coordination_number": 5.62, "oxygen_bond_angstrom": 2.289, "share_of_its_oxygens_on_Si": 0.58, "share_of_its_oxygens_on_Hf": 0.33}}, "Si_O_Si_bridges": 41, "oxygens_on_one_Si": 14, "O_O_bonds": 0}, "structure_from_the_learned_potentials": {"cell_angstrom": [10.5, 10.5, 29.0], "elements": "O O O O O O Si O Si Si Si O O O O O Si Si Si O O O O O O Si Si Si O O O Si O O O O Si O O O O Si O O O O Si Si O O Si Si O O Si O O O O O Si Si Si Si O O O Si O O O Si O O Hf O O Hf Hf Hf O O O Hf O O O O Hf O O O Hf O O Hf O O O O Hf O Hf O O Hf O O O O O O Hf Hf Hf O Hf Hf O O O Hf Hf O Hf O O O Hf O Hf O O O O O O O O Hf Hf O O Hf O Dy O O O Y Dy Y Dy O O Dy O O O Dy O Dy O O", "tags": "01000110010010111010110110011101111010000110111101110000110000011010101022221112112112212212212122211122122221112211111112221112121121212122221111111111111111111111", "positions_angstrom": [[2.609, 7.785, 8.35], [8.542, 6.286, 12.466], [5.663, 5.964, 8.567], [4.306, 8.141, 6.402], [8.296, 1.01, 6.238], [9.986, 2.506, 12.906], [7.003, 0.631, 9.65], [8.242, 5.737, 7.562], [5.286, 4.387, 8.5], [1.844, 3.864, 16.014], [10.488, 8.053, 6.516], [6.395, 3.799, 7.491], [1.511, 1.261, 11.919], [2.153, 3.563, 5.782], [5.376, 3.65, 9.941], [0.593, 9.473, 9.85], [1.174, 8.515, 16.413], [8.825, 5.439, 6.075], [1.228, 8.072, 9.249], [3.838, 4.085, 7.838], [3.235, 10.424, 10.378], [3.89, 2.047, 11.896], [0.274, 1.742, 6.071], [7.451, 1.967, 10.467], [6.101, 6.327, 11.951], [6.728, 1.001, 6.568], [0.624, 3.317, 6.316], [4.7, 7.209, 12.087], [7.732, 6.919, 9.873], [8.148, 9.955, 9.608], [6.477, 1.127, 8.196], [4.614, 9.662, 10.067], [1.058, 5.206, 12.327], [5.852, 0.043, 10.619], [6.309, 2.997, 12.517], [6.797, 8.0, 7.586], [1.325, 3.504, 9.354], [1.538, 8.068, 5.998], [9.853, 0.628, 8.266], [2.889, 5.972, 6.326], [6.051, 10.086, 6.144], [1.987, 5.824, 11.216], [2.345, 2.234, 9.57], [4.785, 4.361, 5.422], [0.117, 3.118, 10.389], [2.074, 4.832, 9.902], [2.842, 1.414, 10.914], [9.742, 10.353, 9.67], [9.567, 6.902, 5.778], [7.66, 4.489, 10.802], [0.094, 1.981, 11.531], [7.561, 6.042, 11.222], [9.976, 4.324, 5.746], [4.895, 9.647, 8.466], [7.15, 6.618, 8.379], [6.222, 2.207, 5.584], [3.463, 6.19, 11.867], [1.373, 7.199, 10.576], [7.487, 4.775, 5.312], [0.604, 3.731, 7.87], [3.409, 4.463, 6.304], [5.507, 8.925, 7.148], [6.265, 3.812, 5.871], [6.588, 3.273, 10.967], [4.635, 8.256, 10.85], [0.049, 7.833, 8.167], [5.252, 5.554, 18.128], [2.859, 7.511, 6.766], [0.731, 4.801, 15.325], [9.984, 9.557, 6.166], [9.284, 10.459, 14.218], [9.77, 0.587, 6.659], [8.734, 3.842, 21.674], [1.741, 9.093, 21.68], [6.984, 0.006, 22.159], [3.484, 1.447, 23.688], [0.081, 4.696, 19.897], [5.06, 9.213, 19.36], [1.913, 3.649, 19.54], [5.236, 2.594, 23.262], [1.992, 4.452, 17.581], [6.673, 3.094, 18.392], [3.489, 9.138, 23.639], [8.738, 9.828, 16.026], [4.971, 7.851, 13.574], [1.737, 6.371, 21.871], [6.987, 6.697, 23.683], [8.142, 3.357, 14.511], [6.986, 5.256, 22.157], [1.736, 3.843, 21.676], [9.094, 6.156, 15.066], [5.239, 3.84, 21.675], [3.485, 0.006, 22.162], [7.149, 8.366, 15.8], [8.736, 9.09, 21.677], [7.268, 3.562, 16.229], [10.487, 6.697, 23.685], [5.234, 1.119, 21.873], [6.986, 1.448, 23.683], [1.626, 9.039, 14.968], [6.617, 6.93, 17.526], [9.343, 3.872, 17.272], [8.735, 2.594, 23.258], [3.487, 3.888, 23.633], [0.041, 0.204, 16.502], [1.738, 7.842, 23.263], [1.736, 1.12, 21.872], [10.485, 1.448, 23.686], [3.488, 6.695, 23.684], [5.598, 2.6, 15.96], [3.416, 7.921, 19.62], [3.405, 5.106, 20.002], [10.486, 0.007, 22.161], [3.486, 5.256, 22.157], [10.108, 6.024, 16.688], [8.537, 6.144, 18.05], [5.244, 4.142, 19.537], [10.189, 1.875, 17.53], [7.048, 5.013, 20.11], [5.395, 0.228, 17.81], [6.765, 10.472, 20.083], [5.237, 7.843, 23.259], [1.736, 2.593, 23.261], [10.485, 9.139, 23.636], [8.722, 4.184, 19.335], [3.456, 10.384, 20.012], [3.832, 2.785, 19.027], [8.736, 1.118, 21.871], [1.722, 9.194, 19.588], [5.234, 9.091, 21.674], [9.008, 8.681, 19.619], [8.137, 1.379, 16.606], [5.237, 6.368, 21.868], [1.203, 1.994, 18.789], [6.984, 9.139, 23.633], [6.143, 0.455, 14.16], [6.986, 3.89, 23.635], [8.474, 9.899, 18.118], [10.483, 3.89, 23.632], [10.486, 5.258, 22.158], [8.737, 7.843, 23.262], [8.737, 6.37, 21.871], [10.434, 10.168, 20.07], [7.225, 1.062, 18.491], [4.881, 8.09, 17.357], [7.146, 6.748, 14.221], [1.55, 6.926, 16.689], [3.266, 3.558, 15.364], [8.912, 2.14, 19.175], [1.105, 0.562, 14.591], [9.899, 4.709, 13.529], [4.644, 2.246, 13.906], [4.98, 9.472, 15.223], [6.631, 5.49, 15.896], [1.983, 9.293, 17.596], [3.28, 6.525, 18.059], [10.019, 8.22, 16.501], [1.132, 2.381, 16.071], [3.475, 0.657, 15.134], [3.894, 1.763, 17.091], [9.683, 0.742, 11.032], [7.924, 1.474, 13.337], [0.204, 7.75, 19.337], [6.877, 7.997, 19.234]]}, "structure_after_r2SCAN": {"cell_angstrom": [10.5, 10.5, 29.0], "elements": "O O O O O O Si O Si Si Si O O O O O Si Si Si O O O O O O Si Si Si O O O Si O O O O Si O O O O Si O O O O Si Si O O Si Si O O Si O O O O O Si Si Si Si O O O Si O O O Si O O Hf O O Hf Hf Hf O O O Hf O O O O Hf O O O Hf O O Hf O O O O Hf O Hf O O Hf O O O O O O Hf Hf Hf O Hf Hf O O O Hf Hf O Hf O O O Hf O Hf O O O O O O O O Hf Hf O O Hf O Dy O O O Y Dy Y Dy O O Dy O O O Dy O Dy O O", "tags": "01000110010010111010110110011101111010000110111101110000110000011010101022221112112112212212212122211122122221112211111112221112121121212122221111111111111111111111", "positions_angstrom": [[2.609, 7.785, 8.35], [8.554, 6.444, 12.36], [5.663, 5.964, 8.567], [4.306, 8.141, 6.402], [8.296, 1.01, 6.238], [10.008, 2.596, 12.904], [6.999, 0.668, 9.668], [8.242, 5.737, 7.562], [5.286, 4.387, 8.5], [1.764, 4.14, 15.784], [10.488, 8.053, 6.516], [6.395, 3.799, 7.491], [1.516, 1.374, 11.879], [2.153, 3.563, 5.782], [5.355, 3.663, 9.927], [0.578, 9.48, 9.854], [1.115, 8.77, 16.139], [8.825, 5.439, 6.075], [1.225, 8.085, 9.25], [3.838, 4.085, 7.838], [3.206, 10.464, 10.335], [3.906, 2.148, 11.729], [0.274, 1.742, 6.071], [7.434, 2.018, 10.481], [6.091, 6.431, 11.914], [6.728, 1.001, 6.568], [0.624, 3.317, 6.316], [4.668, 7.286, 12.061], [7.734, 6.99, 9.837], [8.147, 9.998, 9.653], [6.477, 1.127, 8.196], [4.594, 9.708, 10.05], [1.098, 5.169, 12.261], [5.826, 0.089, 10.611], [6.253, 3.138, 12.478], [6.797, 8.0, 7.586], [1.32, 3.551, 9.338], [1.538, 8.068, 5.998], [9.853, 0.628, 8.266], [2.889, 5.972, 6.326], [6.051, 10.086, 6.144], [2.016, 5.837, 11.18], [2.285, 2.241, 9.492], [4.785, 4.361, 5.422], [0.102, 3.225, 10.376], [2.112, 4.866, 9.848], [2.822, 1.464, 10.836], [9.744, 10.385, 9.683], [9.567, 6.902, 5.778], [7.637, 4.565, 10.767], [0.084, 2.085, 11.51], [7.54, 6.124, 11.18], [9.976, 4.324, 5.746], [4.895, 9.647, 8.466], [7.15, 6.618, 8.379], [6.222, 2.207, 5.584], [3.476, 6.22, 11.838], [1.375, 7.213, 10.572], [7.487, 4.775, 5.312], [0.604, 3.731, 7.87], [3.409, 4.463, 6.304], [5.507, 8.925, 7.148], [6.265, 3.812, 5.871], [6.574, 3.34, 10.94], [4.588, 8.298, 10.806], [0.049, 7.833, 8.167], [5.119, 5.87, 17.856], [2.859, 7.511, 6.766], [0.684, 5.109, 15.111], [9.984, 9.557, 6.166], [9.196, 10.589, 14.016], [9.77, 0.587, 6.659], [8.607, 4.223, 21.371], [1.614, 9.474, 21.378], [6.857, 0.387, 21.856], [3.357, 1.828, 23.385], [-0.034, 5.018, 19.585], [4.952, 9.55, 19.103], [1.807, 3.958, 19.268], [5.109, 2.974, 22.959], [1.883, 4.754, 17.337], [6.595, 3.426, 18.146], [3.363, 9.519, 23.336], [8.673, 10.047, 15.829], [4.924, 7.991, 13.508], [1.61, 6.752, 21.568], [6.86, 7.078, 23.38], [8.081, 3.669, 14.312], [6.859, 5.637, 21.854], [1.61, 4.224, 21.373], [9.048, 6.411, 14.909], [5.112, 4.221, 21.372], [3.358, 0.386, 21.859], [7.082, 8.605, 15.678], [8.609, 9.472, 21.374], [7.177, 3.874, 16.014], [10.361, 7.078, 23.382], [5.108, 1.5, 21.57], [6.86, 1.829, 23.38], [1.521, 9.284, 14.686], [6.542, 7.229, 17.347], [9.226, 4.195, 17.026], [8.608, 2.975, 22.956], [3.36, 4.269, 23.33], [-0.042, 0.477, 16.293], [1.611, 8.223, 22.96], [1.61, 1.501, 21.57], [10.359, 1.829, 23.383], [3.361, 7.076, 23.381], [5.519, 2.876, 15.766], [3.305, 8.283, 19.406], [3.282, 5.45, 19.708], [10.359, 0.388, 21.858], [3.36, 5.637, 21.854], [10.061, 6.29, 16.518], [8.463, 6.497, 17.863], [5.126, 4.473, 19.257], [10.09, 2.167, 17.277], [6.92, 5.377, 19.811], [5.299, 0.503, 17.468], [6.596, 10.882, 19.784], [5.11, 8.224, 22.956], [1.609, 2.974, 22.958], [10.358, 9.52, 23.334], [8.595, 4.483, 19.091], [3.347, 10.768, 19.687], [3.727, 3.111, 18.783], [8.609, 1.498, 21.568], [1.621, 9.569, 19.292], [5.108, 9.472, 21.371], [8.929, 8.976, 19.356], [8.068, 1.664, 16.294], [5.11, 6.749, 21.566], [1.125, 2.293, 18.511], [6.857, 9.52, 23.33], [6.067, 0.642, 14.074], [6.859, 4.271, 23.332], [8.358, 10.215, 17.887], [10.356, 4.271, 23.329], [10.359, 5.639, 21.855], [8.61, 8.224, 22.959], [8.61, 6.751, 21.568], [10.317, 10.507, 19.757], [7.109, 1.376, 18.17], [4.789, 8.389, 17.161], [7.134, 7.028, 14.078], [1.492, 7.197, 16.427], [3.184, 3.784, 15.16], [8.798, 2.438, 18.888], [1.023, 0.821, 14.371], [9.837, 4.887, 13.406], [4.543, 2.426, 13.765], [4.871, 9.704, 15.145], [6.563, 5.786, 15.716], [1.954, 9.554, 17.3], [3.173, 6.878, 17.844], [9.965, 8.494, 16.296], [1.01, 2.681, 15.816], [3.369, 0.89, 14.964], [3.771, 2.037, 16.879], [9.713, 0.835, 10.99], [7.848, 1.69, 13.35], [0.153, 8.079, 19.068], [6.778, 8.344, 19.025]]}, "notes_on_the_results": {"known_limit": "Where our DFT code holds a lanthanide's 4f shell in the core, it uses pslibrary's PAW files with an added f projector. That projector was set by agreement with VASP, so a repeat in VASP isn't wholly independent. "}, "run_times": ["melt and quench of 2 cells with the learned potential PET-MAD, 64 runs (164 atoms): 2,912 to 4,964 s each on 4 vCPUs (AMD EPYC, Intel Xeon).", "r²SCAN relaxation in our DFT code, 128 runs (164 atoms): 131 to 1,145 s each on 16 vCPUs (AMD EPYC, Intel Xeon).", "HSE06 single point in our DFT code, 4 runs (164 atoms): 548 to 1,209 s each on 16 vCPUs (AMD EPYC, Intel Xeon)."]}